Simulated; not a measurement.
{"formula": "Sr3SbO6", "space_group": "R-3", "property": "magnetocrystalline anisotropy and orbital moments", "method": {"name": "r²SCAN with spin–orbit coupling, by second variation with a local stand-in for r²SCAN's exchange–correlation kernel in the spins' response", "program": "dft", "known_error": "On 20 ferromagnetic metals in our tests, given their measured structures and orders, it had the measured easy direction for 15 and the anisotropy constant within a factor of two for 10, but another order can reverse its sign."}, "notes": ["These values belong to the calculated collinear order, which may well not be the real one, and another order would have others.", "The finest k-mesh has 2,744 points, with 93 empty bands and a smearing of 0.1 eV.", "The remaining notes are on the crystal's structure and ground state.", "r²SCAN can give a metal moments that are too large, or that the real one lacks, and can choose the wrong order."], "caution": "The crystal's structure or ground state is in some doubt; see the notes after the results.", "values": {"anisotropy_constant_MJ_per_m3": null}, "structure": {"cell": {"a": 6.107, "c": 14.36}, "sites": [["Sr", "3a", 0, 0, 0], ["Sr", "6c", 0, 0, 0.2654], ["Sb", "3b", 0, 0, 0.5], ["O", "18f", 0.0474, 0.284, 0.5808]], "relaxed_in": "r²SCAN", "starting_structure": "a calculated one from the Alexandria database"}, "ground_state": {"method": "r²SCAN", "program": "dft", "energy_above_hull_meV_per_atom": 82, "magnetic_order": "ferromagnetic", "kind_of_order_is_decided_in_this_method": false}, "notes_on_the_results": {"notes": ["None of the figures below is given as a value, since it is an oxide or a halide that comes out as a metal, which is often false and then spoils the anisotropy.", "Spin–orbit coupling is added to the collinear state by second variation. In r²SCAN the spin moments within atomic spheres are O 0.16 μB. The net spin moment gives μ₀M = 0.08 T.", "The easy axis comes out as c. Spins at right angles to it, along a, cost 0.0104 meV per magnetic atom more, so K = 0.065 MJ/m³, to within about 0.020 from the k-points and their smearing.", "Orbital moments within atomic spheres, in second variation, with the spins along c and then along a, and positive where parallel to the atom's spin: O 0.002 and 0.002 μB.", "The remaining notes are on the crystal's structure and ground state.", "The magnetic order is undecided, since a rougher run with opposed spins, which are slight within the atomic spheres, ended near or below parallel spins and wasn't followed up.", "The crystal's carriers and moments are those of holes in its anions' p bands. A functional without exact exchange spreads such holes too far, and so can a hybrid on the same symmetric structure. A real crystal would probably trap them, on single anions or in bonds between two, and not be a magnetic metal."]}, "run_times": {"this_property": ["r²SCAN single point with force-theorem magnetic anisotropy, 2 runs (10 atoms, 7×7×7 k-mesh, spin-polarised): 41 s and 1.7 min (14×14×14 k-mesh for the non-self-consistent bands) on 16 vCPUs (Intel Xeon).", "pymatgen, Ewald sums of magnetic dipoles: 1 s on 4 vCPUs (Intel Xeon).", "Together these used 38 vCPU-minutes."]}}